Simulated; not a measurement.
{"formula": "Co3Rh", "space_group": "P6_3/mmc", "property": "band gap", "method": {"name": "HSE06, without phonons or spin–orbit coupling", "program": "dft", "known_error": "In our tests HSE06 closed several narrow gaps, of up to 0.3 eV, and an optical one of 0.75 eV. A zero can also be false where the real crystal has a lower symmetry."}, "notes": ["The remaining notes are on the crystal's structure and ground state.", "r²SCAN puts the magnetic metals Cr, Fe and Co too low in energy beside many of their compounds, so one that has been made can seem unstable, most of all where that element is among its competing phases.", "r²SCAN can give a metal moments that are too large, or that the real one lacks, and can choose the wrong order."], "caution": "The crystal's structure or ground state is in some doubt; see the notes after the results.", "values": {"band_gap_eV": 0.0}, "structure": {"cell": {"a": 5.128, "c": 4.087}, "sites": [["Co", "6h", 0.8391, 0.6782, 0.25], ["Rh", "2c", "1/3", "2/3", 0.25]], "relaxed_in": "r²SCAN", "starting_structure": "a calculated one from the Open Quantum Materials Database"}, "ground_state": {"method": "r²SCAN", "program": "dft", "energy_above_hull_meV_per_atom": 19, "band_gap_eV": 0.0, "magnetic_order": "ferromagnetic"}, "notes_on_the_results": {"notes": ["Neither spin has a gap at the Fermi level in HSE06.", "HSE06's result is from a start with a U on the d or f orbitals (but none in the result), which ends 11 meV per atom below the usual start, with no atom moved.", "The remaining notes are on the crystal's structure and ground state.", "The ground state leaves out spin–orbit coupling, which is strong on Rh, and can change or remove the moments, and with them the order and any gap."]}, "run_times": {"this_property": ["HSE06 single point with band energies (8 atoms, 189 k-points, bands at 12 k-points, spin-polarised): 9.9 min on 16 vCPUs (AMD EPYC).", "HSE06 single point (8 atoms, 189 k-points, spin-polarised): 43 s on 16 vCPUs (AMD EPYC).", "HSE06 single point with band energies (8 atoms, 189 k-points, bands at 12 k-points, spin-polarised): 57 s on 16 vCPUs (AMD EPYC).", "Together these used 3.1 vCPU-hours."]}}